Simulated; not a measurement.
{"formula": "InV2O5", "space_group": "Cmcm", "property": "surface energy and work function", "of": {"face": "(1 0 0)", "termination": "InV2O5, with InV2O5 at 1.83 Å beneath it as cut"}, "method": {"name": "r²SCAN on a slab", "program": "dft", "known_error": "In our r²SCAN tests on four faces of Fe and Ni, work functions were 0.25 to 1.0 eV too low, and Fe's mean surface energy matched measurement; other magnets' are untested."}, "notes": ["The slab was started in the crystal's magnetic order, and no other was tried at the face.", "The surface stress is rough: in our test on one face of a metal, it went from 0.8 to 1.9 N/m with the mesh and the thickness.", "The moments are sizes, for each element's outermost atoms, however deep those lie. Each is within a sphere whose radius is about 0.4 of its atom's shortest bond, so a change in that bond at the face changes the value by that alone.", "The cut breaks 7.6 V–O (1.90 Å) and 3.8 In–O (2.08 Å) bonds per nm², for the two new faces together.", "The slab's atoms weren't shaken in DFT, so any distortion that orders the orbitals at the face may have been missed. In our tests with a U on six faces whose ions have a choice of orbitals, shaking lowered two surface energies, by 12 and 23%.", "The slab is bare and stoichiometric. A learned potential (PET-OMat) chose its cut and starting positions, from which r²SCAN relaxed it, with its middle held. A reconstruction may have been missed, and no other thickness was tried.", "The remaining notes are on the crystal's structure and ground state.", "Without a U, r²SCAN can turn an insulating oxide or halide with moments into a metal.", "r²SCAN can give a metal moments that are too large, or that the real one lacks, and can choose the wrong order."], "caution": "Some of these results are doubtful; see the notes after them.", "values": {"surface_energy_J_per_m2": 1.08, "work_function_eV": 4.16, "tensile_surface_stress_averaged_over_directions_N_per_m": 2.6, "outer_atoms_move_out_from_slab_middle_A": {"In": -0.04, "V": -0.05, "O": {"least": -0.05, "greatest": 0.27}}, "moment_within_spheres_of_topmost_atoms_μB": {"V": 1.33}, "their_moment_within_spheres_in_the_crystal_μB": {"V": 1.14}}, "structure": {"cell": {"a": 3.652, "b": 9.983, "c": 10.599}, "sites": [["In", "4c", 0, 0.188, 0.25], ["V", "8f", 0, 0.1319, 0.5579], ["O", "4c", 0, 0.7875, 0.25], ["O", "8f", 0, 0.0453, 0.107], ["O", "8f", 0, 0.3167, 0.0582]], "relaxed_in": "r²SCAN", "starting_structure": "a calculated one from the Alexandria database", "slab": {"atoms": 96, "thickness_A": 11.0, "surface_cell": {"a": 9.98, "b": 10.6, "gamma": 90.0}}}, "ground_state": {"method": "r²SCAN", "program": "dft", "energy_above_hull_meV_per_atom": 59, "magnetic_order": "ferromagnetic", "kind_of_order_is_decided_in_this_method": false}, "notes_on_the_results": {"notes": ["Relaxed in a learned potential, the crystal itself gains a little by distorting, which may have lowered this surface energy by up to 0.06 J/m².", "In r²SCAN+U (U = 1 eV on V) the crystal is a metal. Here it's relaxed and cut without the U, which our slabs keep only for closed shells, or for magnets with a clear gap. The slab's d or f electrons may still have settled in other orbitals than the crystal's, which isn't checked directly.", "The remaining notes are on the crystal's structure and ground state.", "The magnetic order is undecided, since the lowest states are too close to rank with confidence."]}, "run_times": {"this_property": ["The learned potential PET-OMat, first guess at the structure, which DFT may not use (16 atoms): 7 s on 4 vCPUs (Intel Xeon).", "The learned potential PET-OMat, screening and relaxations of candidate slabs, 4 runs: from 46 s (at most 96 atoms, 1 face) to 4.6 min (at most 96 atoms, 13 faces) on 16 vCPUs (AMD EPYC), summing to 10 min.", "r²SCAN relaxation in a fixed cell, 4 runs (spin-polarised, cell with vacuum): from 77 s (16 atoms, 100 k-points, 14 steps) to 10 min (96 atoms, 16 k-points, 8 steps) on 16 vCPUs, summing to 17 min.", "r²SCAN single point, 7 runs (spin-polarised): from 36 s (16 atoms, 1,575 k-points) to 3.4 min (64 atoms, 45 k-points, cell with vacuum) on 16 vCPUs (AMD EPYC), summing to 13 min.", "r²SCAN single point (16 atoms, 1,296 k-points, spin-polarised): 3.1 min on 4 vCPUs (Intel Xeon 6975P-C).", "Together these used 11 vCPU-hours.", "These runs were for 4 cuts of its faces together."]}}